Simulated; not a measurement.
{"property": "binding energies and charge levels of a defect pair", "host": "zinc-blende CdTe", "formula": "CdTe", "space_group": "F-43m", "defect": "a vacancy of Cd next to a vacancy of Cd", "symbol": "v_Cd–v_Cd", "method": "The defects' values and the gaps are calculated by DFT, and not measured. The main ones are the hybrid HSE06's, with r²SCAN's beside them where those were obtained. The program is the DFT code, a plane-wave PAW code, at 420 eV, with one mean-value k-point in each supercell. In every functional the cell is held at r²SCAN's lattice, and the host's sites and the distances between them are r²SCAN's. At each charge r²SCAN relaxed many starts in the small cell (sites, bonds made or broken, spins and random moves), and the best of those in the main cell. HSE06 then relaxed the best few at the charges that might be stable, with further starts where a carrier might settle on one atom. Charged cells have Kumagai and Oba's correction (Phys. Rev. B 89, 195205), by our own code, with the static permittivity. Band edges are the perfect crystal's in the same functional, a hybrid's from a coarse mesh plus r²SCAN's change to a fine one, and they aren't shifted to the measured gap. As a check of the size, r²SCAN's lowest structures were relaxed again in the large cell. There is no spin–orbit coupling, dispersion term or vibrational energy. Each run's spin is collinear and fixed. Open shells with no net spin were tried only on dangling bonds in a covalent crystal, or where some moments had turned over by themselves. Holes on separate anions were mostly tried only with parallel spins, so their net spin is undecided.", "known_error": "Against 60 measured levels of pairs, most of them in Si and none a deep one in an oxide, this method's HSE06 missed by 0.09 eV on average and by at most 0.42, so close levels or spins may be in the wrong order, and 14 of the 60 came out metastable or at or beyond a band's edge. Against 18 measured binding energies HSE06 missed by 0.21 eV on average and by at most 0.74, nearly always binding too strongly. Other functionals' values weren't checked against measurements. Levels in wide-gap oxides and nitrides are probably less sure, since they move with the share of exact exchange. The large cell moved about 95% of r²SCAN's levels and bindings by 0.09 eV or less, though it tends to move a layered host's further. Searching 61 defects again, with three times the random moves, found a lower state in HSE06 for 5 of them, by 0.2 to 0.5 eV, and at 7 of 183 stable charges.", "definitions": "The two parts are nearest neighbours of their kinds of site, and an interstitial lies beside its partner or on an atom beside it. A binding energy is the separate parts' energy less the pair's, so it's positive where they attract. At a fixed charge the parts share it in the cheapest way that their counted states allow, which may leave a hole (h⁺) or an electron (e⁻) to the crystal. At a given Fermi level each has its own stable charge, and electrons come and go at that level. A neutral defect is the lowest of its neutral state and its charged ones with their carriers given to the crystal, at the band's edge or self-trapped. Each charge has the lowest sites, shape and spin that were found for it, so a level may join states on unlike sites. Levels are thermodynamic. Stable charges, structures and unlabelled values are HSE06's. A level at or just beyond an edge is of a localised state, and may lie inside the real gap, above all where HSE06's is too narrow. Another functional's values are for the same charges, from its own valence band, and may lie outside its own gap. They're left out where no such state was obtained in it, or its lowest isn't counted. A state isn't counted if a carrier has over 30% of its weight spread on the far half of the atoms, so shallow, hydrogen-like levels are missing, and such a donor or acceptor shows as charged across the gap. Nor is one in which the host breaks down at an extreme charge, by joining its anions with more holes than the parts bring or by further atoms leaving their sites, though most that have a milder charge's shape do count, as do most pairs with v_O at +2. Such states weren't searched in full. A state's energy is its cell's less the perfect cell's, with its electrons exchanged at the valence band's top and no reservoir for its atoms. Its nearest atoms are in Å from its middle. An atom's moment is the spin in its share of the cell, which can be a neighbour's dangling bond's. A small v is a vacancy.", "notes_with_values_in_HSE06_unless_they_name_another_method": ["Some of these results are doubtful; see the notes after them."], "band_gap_eV": {"HSE06": 1.51, "r2SCAN": 1.17}, "binding_energies": {"at_fixed_charge": [{"reaction": "v_Cd(0) + v_Cd(0) → v_Cd–v_Cd(0)", "binding_eV": {"HSE06": 1.07, "r2SCAN": 1.05, "r2SCAN_in_the_large_cell": 1.09}}, {"reaction": "v_Cd(-2) + v_Cd(0) → v_Cd–v_Cd(-2)", "binding_eV": {"HSE06": 0.57, "r2SCAN": 0.54, "r2SCAN_in_the_large_cell": 0.55}}, {"reaction": "v_Cd(-2) + v_Cd(-1) → v_Cd–v_Cd(-3)", "binding_eV": {"HSE06": -0.14, "r2SCAN": -0.26, "r2SCAN_in_the_large_cell": -0.26}}], "by_fermi_level_in_HSE06": [{"fermi_level": "the valence band's top", "reaction": "v_Cd(0) + v_Cd(0) → v_Cd–v_Cd(0)", "doubt": "Undecided, since in HSE06 it would move by -0.6 eV with the rearranged states that aren't counted.", "binding_eV": {"HSE06": 1.07}}, {"fermi_level": "mid-gap", "reaction": "v_Cd(-2) + v_Cd(-2) → v_Cd–v_Cd(0) + 4 e⁻", "binding_eV": {"HSE06": 0.21}}, {"fermi_level": "the conduction band's bottom", "reaction": "v_Cd(-2) + v_Cd(-2) → v_Cd–v_Cd(-3) + e⁻", "binding_eV": {"HSE06": -1.21}}], "between_neutral_defects_in_HSE06": {"binding_eV": {"HSE06": 1.07}, "with_their_carriers_in_the_crystal": []}}, "stable_charges_in_HSE06": [0, -2, -3], "charge_transition_levels": [{"transition": "(0/-2)", "above_valence_band_eV": {"HSE06": 0.79, "r2SCAN": 0.49, "r2SCAN_in_the_large_cell": 0.49}, "below_conduction_band_in_HSE06_eV": 0.72}, {"transition": "(-2/-3)", "above_valence_band_eV": {"HSE06": 1.35, "r2SCAN": 0.93, "r2SCAN_in_the_large_cell": 0.93}, "below_conduction_band_in_HSE06_eV": 0.16}], "levels_of_metastable_charges_between": [{"transition": "(0/-1)", "above_valence_band_eV": {"HSE06": 1.11, "r2SCAN": 0.64}, "below_conduction_band_in_HSE06_eV": 0.4}, {"transition": "(-1/-2)", "above_valence_band_eV": {"HSE06": 0.47, "r2SCAN": 0.34}, "below_conduction_band_in_HSE06_eV": 1.04}], "parts_alone": {"v_Cd": {"stable_charges_in_HSE06": [0, -2], "charge_transition_levels": [{"transition": "(0/-2)", "above_valence_band_eV": {"HSE06": 0.54, "r2SCAN": 0.23, "r2SCAN_in_the_large_cell": 0.22}, "below_conduction_band_in_HSE06_eV": 0.97}], "levels_of_metastable_charges_between": [{"transition": "(0/-1)", "above_valence_band_eV": {"HSE06": 0.65, "r2SCAN": 0.14, "r2SCAN_in_the_large_cell": 0.12}, "below_conduction_band_in_HSE06_eV": 0.87}, {"transition": "(-1/-2)", "above_valence_band_eV": {"HSE06": 0.44, "r2SCAN": 0.32, "r2SCAN_in_the_large_cell": 0.32}, "below_conduction_band_in_HSE06_eV": 1.07}]}}, "states": [{"method": "HSE06", "charge": 1, "stable_for_fermi_levels_eV": null, "net_spin_μB": 1, "structure": "A 4-fold site of Cd is empty. A 4-fold site of Cd is empty. The two empty sites are 4.64 Å apart. Of the host's other atoms, these have drawn together: Te–Te from 4.64 to 2.78 Å and Te–Te from 4.64 to 2.78 Å. Of the host's other atoms, these have drawn apart: Te–Cd from 2.84 to 4.22 Å, Cd–Te from 2.84 to 4.34 Å and Cd–Te from 2.84 to 4.20 Å. Its largest moments, in μB, are 0.71 on Te.", "energy_eV": {"HSE06": 16521.538}, "of_which_Kumagai_Oba_correction_eV": -0.035}, {"method": "HSE06", "charge": 0, "stable_for_fermi_levels_eV": [0.0, 0.79], "net_spin_μB": 0, "structure": "One Te lies between the sites, with 2 Te at 2.77 Å. A 4-fold site of Cd is empty, 3.48 Å from the Te. A 4-fold site of Te is empty, 2.60 Å from the Te. A 4-fold site of Cd is empty, 1.43 Å from the Te.", "energy_eV": {"HSE06": 16521.23}, "of_which_Kumagai_Oba_correction_eV": 0, "nearest_atoms": ["Te 0.57 0.57 -0.95", "Te -3.29 -3.29 1.24", "Te -3.29 -0.33 -1.73", "Te -0.33 -3.29 -1.73", "Te 2.96 2.97 1.27", "Te -0.22 3.00 -2.02", "Te 3.00 -0.22 -2.03", "Cd 1.81 -2.22 3.46", "Cd -2.22 1.81 3.46", "Cd -2.08 1.30 -3.60", "Cd 1.31 -2.08 -3.61"], "next_state_found": {"method": "HSE06", "higher_by_eV": {"HSE06": 0.1}, "net_spin_μB": 0, "structure": "One Te lies between the sites, with 2 Te at 2.76 Å. A 4-fold site of Cd is empty, 4.59 Å from the Te. A 4-fold site of Te is empty, 2.47 Å from the Te. A 4-fold site of Cd is empty, 1.14 Å from the Te."}}, {"method": "HSE06", "charge": -1, "stable_for_fermi_levels_eV": null, "net_spin_μB": 1, "structure": "A 4-fold site of Cd is empty. A 4-fold site of Cd is empty. The two empty sites are 4.64 Å apart. Of the host's other atoms, these have drawn together: Te–Te from 4.64 to 2.78 Å. Of the host's other atoms, these have drawn apart: Cd–Te from 2.84 to 4.25 Å. Its largest moments, in μB, are 0.69 on Te.", "energy_eV": {"HSE06": 16522.341}, "of_which_Kumagai_Oba_correction_eV": 0.211}, {"method": "HSE06", "charge": -2, "stable_for_fermi_levels_eV": [0.79, 1.35], "net_spin_μB": 0, "structure": "A 4-fold site of Cd is empty. A 4-fold site of Cd is empty. The two empty sites are 4.64 Å apart. Of the host's other atoms, these have drawn together: Te–Te from 4.64 to 2.78 Å. Of the host's other atoms, these have drawn apart: Cd–Te from 2.84 to 4.26 Å.", "energy_eV": {"HSE06": 16522.816}, "of_which_Kumagai_Oba_correction_eV": 0.601, "nearest_atoms": ["Te 0.67 -1.66 -0.68", "Te 2.64 -1.73 -2.64", "Te -3.11 -1.48 3.10", "Te -3.09 1.49 0.12", "Te -0.12 1.49 3.09", "Te 0.11 1.54 -3.13", "Te 3.14 1.54 -0.11", "Cd 5.24 0.43 -5.24"], "next_state_found": {"method": "HSE06", "higher_by_eV": {"HSE06": 0.7}, "net_spin_μB": 2, "structure": "A 4-fold site of Cd is empty. A 4-fold site of Cd is empty. The two empty sites are 4.64 Å apart. Its largest moments, in μB, are 0.82 on Te and 0.68 on Te."}}, {"method": "HSE06", "charge": -3, "stable_for_fermi_levels_eV": [1.35, 1.51], "net_spin_μB": 1, "structure": "A 4-fold site of Cd is empty. A 4-fold site of Cd is empty. The two empty sites are 4.64 Å apart. Its largest moments, in μB, are 0.82 on Te.", "energy_eV": {"HSE06": 16524.167}, "of_which_Kumagai_Oba_correction_eV": 1.146, "nearest_atoms": ["Te -3.08 -1.51 3.07", "Te 3.08 -1.50 -3.09", "Te 0.12 1.49 -3.11", "Te -3.11 1.50 0.12", "Te 3.11 1.50 -0.12", "Te -0.12 1.50 3.12", "Te -0.02 -1.44 0.01"]}, {"method": "HSE06", "charge": -4, "stable_for_fermi_levels_eV": null, "net_spin_μB": 0, "structure": "A 4-fold site of Cd is empty. A 4-fold site of Cd is empty. The two empty sites are 4.64 Å apart.", "energy_eV": {"HSE06": 16525.855}, "of_which_Kumagai_Oba_correction_eV": 1.916}], "search": {"charges_tried": [-6, -5, -4, -3, -2, -1, 0, 1, 2], "r2SCAN_relaxations_in_the_small_cell": 410, "r2SCAN_relaxations_in_the_main_cell": 58, "HSE06_relaxations": 38}, "host_crystal": {"lattice": "relaxed in r²SCAN", "primitive_cell_Å": ["3.2787 -3.2787 0.0000", "-3.2787 0.0000 -3.2787", "3.2787 3.2787 0.0000"], "atoms_Å": ["Cd 0.0000 0.0000 0.0000", "Te 1.6394 -1.6394 -1.6393"], "static_permittivity_in_r2SCAN_xx_yy_zz": [10.7, 10.7, 10.7], "supercells": {"small": {"atoms": 64, "nearest_image_Å": 13.1}, "main": {"atoms": 216, "nearest_image_Å": 19.7, "matrix": [[-3, -6, -3], [-3, 0, 3], [-3, 0, -3]], "k_point": [0.23, -0.23, -0.25]}, "large": {"atoms": 304, "nearest_image_Å": 24.1}}}, "notes_on_the_results": {"notes_with_values_in_HSE06_unless_they_name_another_method": ["v_Cd–v_Cd(0) is metastable: in r²SCAN the same atoms are 0.17 eV lower as another defect, which isn't counted and wasn't itself searched. There: One Te lies 0.70 Å from a 4-fold site of Cd, with 3 Te at 2.94 to 2.99 Å. A 4-fold site of Cd is empty, 5.21 Å from the Te. A 4-fold site of Te is empty, 3.54 Å from the Te. The two empty sites are 2.84 Å apart.", "v_Cd–v_Cd(0) has more of the host's atoms off their sites than at -4, so its further carriers may be held by the rearranged host as much as by the defect.", "In HSE06, for Fermi levels from 0.00 to 0.43 eV, the atoms of v_Cd–v_Cd are lowest at the charge +1, by up to 0.43 eV, with an atom on or near another's site. That is taken as another defect and isn't counted, so the charges that are given as stable there are only metastable. There: One Te lies 0.30 Å from a 4-fold site of Cd, with 3 Te at 2.84 to 2.95 Å. A 4-fold site of Cd is empty, 4.86 Å from the Te. A 4-fold site of Te is empty, 3.14 Å from the Te. The two empty sites are 2.84 Å apart. Its largest moments, in μB, are 0.25 on Te, 0.25 on Te, 0.17 on Te and 0.17 on Te.", "v_Cd–v_Cd(+2) has a state in which atoms of the host have joined or left their sites to take the further holes, which isn't counted. It would lie under the less positive charges for a Fermi level below 0.16 eV.", "v_Cd(+2) has a state in which atoms of the host have joined or left their sites to take the further holes, which isn't counted. It would lie under the less positive charges for a Fermi level below 0.26 eV."]}, "run_times": ["search of many r²SCAN relaxations, four at a time, in the small cell, 12 runs (62 to 63 atoms): 2,234 to 5,146 s each on 16 vCPUs (AMD EPYC, Intel Xeon).", "r²SCAN relaxation, in the main cell, 59 runs: 7 to 104 s each on one H100.", "HSE06 band edges, in the primitive cell (2 atoms): 16 s on 32 vCPUs (AMD EPYC).", "r²SCAN band edges, in the primitive cell, 2 runs (2 atoms): 8 to 29 s each on 32 vCPUs (AMD EPYC).", "HSE06 relaxation, in the main cell, 39 runs: 29 to 317 s each on one H100.", "r²SCAN relaxation, in the large cell, 5 runs: 12 to 31 s each on one H100."]}